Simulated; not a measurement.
{"formula": "NaCu6Se4", "space_group": "R-3m", "property": "orbital make-up of the electronic states", "method": {"name": "r²SCAN, with Löwdin's projections of the states", "program": "our DFT code", "known_error": "In our tests on 61 crystals, our DFT code and VASP agreed within 0.05 eV on a centre and 1 point on a share nine times in ten, but another choice of orbitals often changes a share by 10 to 60% of itself, and typically moves a centre by 0.1 eV, or by 0.3 for an early metal's d and 0.7 for a metal's p."}, "notes": ["Our DFT code projects the states on free atoms' orbitals, made orthogonal by Löwdin's method, and our own script averages over energy, so counts and shares are approximate.", "A shell's centre is the mean energy of the middle 80% of its filled states, over all its element's atoms, and its marks are the means around their 10% and 90% points. Its count includes its share of the bonds, so a formally empty shell has one too.", "Energies are from the Fermi level, and states are counted down to −12 eV, or −17 for Se 4p. A shell may have gaps between its marks, so its centre is a mean and needn't be a level. Weight in a distant band can pull a mark far out, and the centre too.", "Densities of states are of both spins, and are converged to about 5%, except beside narrow peaks and in dips. Those at the Fermi level are averaged over about 0.1 eV, so beside a steep edge they take in its tail.", "The rest of the states lies in shells that aren't named, such as most elements' outer s, or in no orbital, as between the atoms. Most metals' empty p shells aren't projected on, so their neighbours' counts and shares take in part of that weight.", "These states are calculated without spin–orbit coupling, which would split Se 4p."], "values": {"filled_shells": {"Cu 3d": {"electrons_per_atom": 9.8, "centre_eV": -2.35, "lower_mark_eV": -3.9, "upper_mark_eV": -1.2}, "Se 4p": {"electrons_per_atom": 5.0, "centre_eV": -4.12, "lower_mark_eV": -6.3, "upper_mark_eV": -0.7}}, "states_at_the_fermi_level_per_eV_per_atom": 0.34, "mean_states_per_eV_per_atom_in_ranges_from_the_fermi_level": {"−1.5 to 0 eV": 0.86, "−0.3 to 0 eV": 0.46, "0 to 0.3 eV": 0.26, "0 to 1.5 eV": 0.066}, "shares_at_the_fermi_level_percent": {"Se 4p": 50, "Cu 3d": 46, "the rest": 4}, "states_at_the_fermi_level_per_eV_per_atom_of_its_element": {"Cu 3d": 0.29, "Se 4p": 0.46}}, "structure": {"cell": {"a": 4.032, "c": 41.386}, "sites": [["Na", "3a", 0, 0, 0], ["Cu", "6c", 0, 0, 0.1481], ["Cu", "6c", 0, 0, 0.2736], ["Cu", "6c", 0, 0, 0.4365], ["Se", "6c", 0, 0, 0.2073], ["Se", "6c", 0, 0, 0.3791]], "relaxed_in": "r²SCAN", "starting_structure": "a calculated one from the Materials Cloud three-dimensional crystals database, as copied in the data set Massive Atomic Diversity"}, "ground_state": {"method": "r²SCAN", "program": "our DFT code", "energy_above_hull_meV_per_atom": 43, "magnetic_order": "none"}, "notes_on_the_results": {"notes": ["Within 1.5 eV of the Fermi level the density of states, per eV and atom and averaged over about 0.1 eV, is highest (1.53) at −1.45 eV. Unaveraged, it is under 0.002, as in a gap or a very light band, from about +0.53 to +0.88 eV."]}, "run_times": {"this_property": ["Our DFT code, r²SCAN single point with density of states (11 atoms, 10×10×10 k-mesh, 19×19×19 k-mesh for the density of states): 74 s on 16 vCPUs (AMD EPYC)."]}}